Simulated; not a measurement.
{"formula": "FePt3", "space_group": "Pm-3m", "property": "surface energy and work function", "of": {"face": "(1 1 1)", "termination": "FePt3, with FePt3 at 2.24 Å beneath it as cut"}, "method": {"name": "r²SCAN on a slab", "program": "dft", "known_error": "In our r²SCAN tests on four faces of Fe and Ni, work functions were 0.25 to 1.0 eV too low, and Fe's mean surface energy matched measurement; other magnets' are untested."}, "notes": ["The slab was started in the crystal's magnetic order, and no other was tried at the face.", "The surface stress is rough: in our test on one face of a metal, it went from 0.8 to 1.9 N/m with the mesh and the thickness.", "The moments are sizes, for each element's outermost atoms, however deep those lie. Each is within a sphere whose radius is about 0.4 of its atom's shortest bond, so a change in that bond at the face changes the value by that alone.", "The cut breaks 23.0 Fe–Pt (2.74 to 2.76 Å) and 23.0 Pt–Pt (2.74 to 2.76 Å) bonds per nm², for the two new faces together.", "The slab is bare and stoichiometric. A learned potential (PET-OMat) chose its cut and starting positions, from which r²SCAN relaxed it. A reconstruction may have been missed, and no other thickness was tried.", "The values leave out spin–orbit coupling.", "The remaining notes are on the crystal's structure and ground state.", "A non-collinear magnetic order, of which none was calculated, may be lower.", "r²SCAN can give a metal moments that are too large, or that the real one lacks, and can choose the wrong order."], "caution": "The crystal's structure or ground state is in some doubt; see the notes after the results.", "structure": {"cell": {"a": 3.884}, "sites": [["Fe", "1a", 0, 0, 0], ["Pt", "3c", 0, 0.5, 0.5]], "relaxed_in": "r²SCAN", "starting_structure": "a measured one from the Crystallography Open Database", "slab": {"atoms": 40, "thickness_A": 11.2, "surface_cell": {"a": 5.52, "b": 9.47, "gamma": 90.0}}}, "values": {"surface_energy_J_per_m2": 1.88, "work_function_eV": 5.31, "tensile_surface_stress_averaged_over_directions_N_per_m": 3.5, "outer_atoms_move_out_from_slab_middle_A": {"Pt": -0.01, "Fe": -0.09}, "moment_within_spheres_of_topmost_atoms_μB": {"Fe": 3.6}, "their_moment_within_spheres_in_the_crystal_μB": {"Fe": 3.61}}, "ground_state": {"method": "r²SCAN", "program": "dft", "energy_above_hull_meV_per_atom": 0, "magnetic_order": "antiferromagnetic"}, "notes_on_the_results": {"notes": ["The remaining notes are on the crystal's structure and ground state.", "Learned potentials relaxed some other structures of this formula and put them higher, and DFT didn't calculate them, so one may still be lower.", "In its magnetic order, a distortion strains the crystal by up to 0.8%, which is averaged out in the structure that is given."]}, "run_times": {"this_property": ["The learned potential PET-OMat, first guess at the structure, which DFT may not use (8 atoms): 8 s on 4 vCPUs (AMD EPYC).", "The learned potential PET-OMat, screening and relaxations of candidate slabs, 3 runs (at most 96 atoms): from 30 s (1 face) to 68 s (8 faces) on 16 vCPUs (Intel Xeon), summing to 2.1 min.", "r²SCAN relaxation in a fixed cell, 4 runs (spin-polarised, cell with vacuum): from 95 s (16 atoms, 100 k-points, 4 steps) to 18 min (32 atoms, 35 k-points, 6 steps) on 16 vCPUs, summing to 39 min.", "r²SCAN single point, 7 runs (spin-polarised): from 18 s (8 atoms, 1,764 k-points) to 18 min (32 atoms, 80 k-points, cell with vacuum) on 16 vCPUs, summing to 51 min.", "Together these used 25 vCPU-hours.", "These runs were for 4 cuts of its faces together."]}}